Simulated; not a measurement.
{"formula": "BeS", "space_group": "P6_3mc", "property": "Seebeck coefficient against doping and temperature", "of": {"carriers": "holes"}, "method": {"name": "Boltzmann equation at a constant relaxation time, on r²SCAN's bands with spin–orbit coupling", "program": "The DFT code and BoltzTraP2 26.3.1", "known_error": "In our only tests with gaps over 1 eV in r²SCAN, on three oxides and TiCoSb, whose gaps reach 2.2 eV, it fell short of all 14 measured coefficients, typically by a third."}, "notes": ["BoltzTraP2 interpolated the bands from 185 k-points that symmetry leaves distinct, and misses further points near the edges by about 1 meV.", "Each mass is that of one parabolic band with as many holes and the same conductivity or Seebeck coefficient.", "The values without an axis are for grains of all orientations side by side.", "While one sign of carrier conducts, the coefficient depends on how the relaxation time changes with energy, and not on its length. The second set of values has scattering in proportion to the density of states, which in doped crystals missed measurements by more, nearly always falling short, and sometimes had the wrong sign.", "Doping only moves the Fermi level in the static crystal's bands, which is crude at 10²¹ per cm³. Phonon drag and polarons are left out, and whether the crystal can be so doped or so heated isn't calculated.", "The remaining notes are on the crystal's structure and ground state.", "The gap in r²SCAN is typically 20 to 30% too narrow, by our tests."], "values": {"net_doping_per_cm3": [1e+18, 1e+19, 1e+20, 1e+21], "seebeck_coefficient_microvolt_per_K": {"300 K": [522, 329, 163, 54], "600 K": [638, 441, 252, 102], "900 K": [703, 505, 311, 142]}, "seebeck_coefficient_with_scattering_by_density_of_states_microvolt_per_K": {"300 K": [423, 236, 105, 27], "600 K": [555, 360, 183, 59], "900 K": [625, 427, 238, 89]}, "seebeck_coefficient_by_axis_microvolt_per_K": {"a": {"300 K": [519, 327, 164, 50], "600 K": [636, 438, 249, 98], "900 K": [698, 500, 306, 137]}, "c": {"300 K": [530, 335, 162, 64], "600 K": [646, 449, 260, 114], "900 K": [716, 518, 324, 154]}}, "conductivity_over_relaxation_time_1e18_per_ohm_m_s": {"300 K": [0.027, 0.27, 2.7, 27], "600 K": [0.027, 0.27, 2.7, 27], "900 K": [0.027, 0.27, 2.7, 27]}, "conductivity_over_relaxation_time_by_axis_1e18_per_ohm_m_s": {"a": {"300 K": [0.031, 0.3, 3.0, 29], "600 K": [0.03, 0.3, 3.0, 29], "900 K": [0.03, 0.29, 2.9, 28]}, "c": {"300 K": [0.021, 0.21, 2.1, 23], "600 K": [0.021, 0.21, 2.1, 24], "900 K": [0.022, 0.22, 2.3, 24]}}, "fermi_level_below_the_valence_band_top_eV": {"300 K": [-0.08, -0.02, 0.06, 0.25], "600 K": [-0.23, -0.11, 0.02, 0.24], "900 K": [-0.41, -0.23, -0.04, 0.22]}, "conductivity_mass_in_electron_masses": {"300 K": [1.0, 1.0, 1.1, 1.0], "600 K": [1.0, 1.0, 1.0, 1.0], "900 K": [1.0, 1.0, 1.0, 1.0]}, "seebeck_mass_in_electron_masses": {"300 K": [1.2, 1.3, 1.5, 1.8], "600 K": [1.5, 1.5, 1.6, 1.8], "900 K": [1.7, 1.7, 1.7, 1.9]}, "highest_power_factor_over_relaxation_time_1e10_W_per_m_K2_s": {"300 K": 8.0, "600 K": 28, "900 K": 55}, "doping_at_that_power_factor_per_cm3": {"300 K": 1e+21, "600 K": 1e+21, "900 K": 1e+21}, "seebeck_coefficient_at_that_power_factor_microvolt_per_K": {"300 K": 54, "600 K": 102, "900 K": 142}, "with_a_coefficient_of_at_least_100_microvolt_per_K": {"highest_power_factor_over_relaxation_time_1e10_W_per_m_K2_s": {"300 K": 7.9}, "doping_at_that_power_factor_per_cm3": {"300 K": 2e+20}, "seebeck_coefficient_at_that_power_factor_microvolt_per_K": {"300 K": 112}}, "gap_of_these_bands_eV": 4.06}, "structure": {"cell": {"a": 3.434, "c": 5.661}, "sites": [["Be", "2b", "1/3", "2/3", 0], ["S", "2b", "1/3", "2/3", 0.374]], "relaxed_in": "r²SCAN", "starting_structure": "a calculated one from the Alexandria database"}, "ground_state": {"method": "r²SCAN", "program": "dft", "energy_above_hull_meV_per_atom": 8, "magnetic_order": "none"}, "notes_on_the_results": {"notes": ["The bands have a gap of 4.06 eV, against a gap of 4.09 eV without spin–orbit coupling.", "Within 0.3 eV of their top, the valence bands have maxima at Γ (one valley), at Γ (one valley, 0.05 eV lower) and at Γ (one valley, 0.21 eV lower).", "The highest power factor is sought among the dopings of 10¹⁷ to 10²¹ per cm³ that give the coefficient the carriers' own sign, and leave the Fermi level within 0.5 eV of the gap. At 300, 600 and 900 K it is still rising at one of those limits. At 300 K its coefficient is under 100 μV/K in size, so the carriers' own conduction of heat would leave a poor thermoelectric.", "The remaining notes are on the crystal's structure and ground state.", "The crystal lies 8 meV per atom above another structure of this formula, a measured one (COD 9008836) in space group F-43m."]}, "run_times": {"this_property": ["r²SCAN+SOC single point with band energies, 3 runs (4 atoms, 196 k-points): from 6 s (bands at 129 k-points) to 9 s (bands at 64 k-points) on 4 vCPUs (AMD EPYC), summing to 23 s.", "BoltzTraP2, band interpolation and Boltzmann transport (4 atoms, 14 bands, 185 irreducible k-points): 15 s on 4 vCPUs (Intel Xeon).", "BoltzTraP2, band interpolation and search for valleys (4 atoms, 14 bands, 185 irreducible k-points): 5 s on 4 vCPUs (Intel Xeon).", "Together these used 2.9 vCPU-minutes."]}}